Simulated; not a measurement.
{"formula": "Ni2SbAs3", "space_group": "Pm", "property": "Bader charges", "method": {"name": "r²SCAN, with Bader's analysis of the density", "program": "our DFT code", "known_error": "In our tests on over 100 crystals, our DFT code's and VASP's mean charges of an element differed by 0.01 e in the median, and by about 0.3 e at most, in perchlorates, where our DFT code's match a calculation with all the electrons."}, "notes": ["Sites are numbered by element in the order of the structure's list, and are given only where an element's atoms differ by 0.05 e or more.", "A Bader charge is not an oxidation state: in a salt it's usually smaller, and in an alloy it also counts how the atoms share the space.", "Our own script averages the atoms' charges, and gives any maximum of the density on a bond between two like atoms of a non-metal or metalloid to those atoms.", "Electrons between the atoms, as in an electride, count as an atom's unless the density has a maximum there.", "The values leave out spin–orbit coupling."], "values": {"mean_charges_e": {"Ni": -0.01, "Sb": 0.41, "As": -0.13}, "charges_of_unlike_sites_e": {"Ni1": 0.03, "Ni2": -0.06, "As1": -0.18, "As2": -0.12, "As3": -0.08}, "mean_basin_volumes_Å3": {"Ni": 12.2, "Sb": 21.8, "As": 19.5}}, "structure": {"cell": {"a": 4.84, "b": 3.654, "c": 5.921, "beta": 91.34}, "sites": [["Ni", "1a", 0, 0, 0], ["Ni", "1b", 0.4759, 0.5, 0.5178], ["Sb", "1a", 0.7839, 0, 0.376], ["As", "1a", 0.2131, 0, 0.6531], ["As", "1b", 0.2887, 0.5, 0.1358], ["As", "1b", 0.7002, 0.5, 0.881]], "relaxed_in": "r²SCAN", "starting_structure": "a calculated one from the Open Quantum Materials Database"}, "ground_state": {"method": "r²SCAN", "program": "our DFT code", "energy_above_hull_meV_per_atom": 23, "magnetic_order": "none"}, "run_times": {"this_property": ["Our DFT code, r²SCAN single point with Bader charges (6 atoms, 840 k-points): 66 s on 4 vCPUs (AMD EPYC)."]}}